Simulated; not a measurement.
{"conductor": "Al3Hf (D022)", "space_group": "I4/mmm (139)", "shape": "a free-standing wire along [110]", "atoms_in_the_bare_cut's_repeat": "Al6Hf2", "nominal_diameter_nm_at_r²SCAN's_lattice": 0.56, "series": ["The wires of Al3Hf (D022) along [110]"], "about": "The ballistic conductance counts the channels that are open along the current, with the atoms at rest. It's the most that this perfect periodic structure could pass, with ideal contacts, and isn't a resistivity: a real line conducts far less once it's longer than a mean free path, and roughness can scatter its surface's states most.", "method": "Plane-wave PAW DFT in VASP, in r²SCAN, PBEsol, RPBE and PBEsol+SOC, at 450 eV, with the datasets Al and Hf_pv, about 11 Å of vacuum and no dipole correction. The structure is r²SCAN's, and in PBEsol and RPBE it's scaled evenly to that method's own bulk volume, without being relaxed again. PBEsol+SOC adds spin–orbit coupling to PBEsol's converged potential, without further self-consistency. The self-consistent run, which gives the work function, has a Gaussian smearing of 0.06 eV, and k-points that span 60 Å or more. In its fixed potential we took the bands and their slopes at 57 k-points in r²SCAN, on a mesh that is 6 times as fine near the Fermi level. Our own script then continued each level linearly across its cell of that mesh, found the chemical potential at 300 K, and averaged the number of open channels over the electrons' energies. The bulk's values are calculated likewise, along the same direction. The nominal diameter and cross-section are those of a cylinder that holds the conductor's atoms at the bulk's mean volume for an atom. The excess energy is at 0 K, over as much of the bulk crystal as its atoms make. 1 fΩ m² is 10⁻¹⁵ Ω m², and one quantum is 77.5 µS.", "structure_found_by": "Of the round cuts of about this diameter through the crystal, we took the one that breaks the fewest bonds for its girth and keeps near the formula, by a count of bonds and not by DFT. It keeps r²SCAN's bulk lattice along its axis, in the shortest repeat. PBEsol relaxed all its atoms, both as cut and from a shaken start with no symmetry. The shaken one ended no lower, to within 5 meV, so r²SCAN then relaxed the other. Longer repeats and other packings weren't searched, so it needn't be the lowest form, and a real wire might reconstruct or break up. r²SCAN's relaxation has 0.1 eV of smearing, and k-points that span 80 Å or more. With those it also tried a start with parallel moments and one with mixed signs. The cell is 0.036 eV lower with moments, so it was relaxed again with them, and the other methods start from those. Each method's final run also started from larger moments, whose state is taken, with no further relaxation, if it's over 3 meV lower. r²SCAN was also searched again with its final run's settings, from parallel and mixed moments, and the lowest settled state is taken if it's over 3 meV lower, in that method alone and with no further relaxation. Another magnetic order may be lower still.", "tests": "Our sums gave free electrons' exact conductance within 1% in one, two and three dimensions, but they can miscount at a node or a small gap, usually upwards, unless the mesh there is very fine. Several metals' bulk conductances are within about 1% of those that a second code, our DFT code, gave by another method, and CoSi's and CuAl2's within 3%. A finer mesh moved most tested bulks' by at most about 1%. In six wires, of Cu, Ru, Mo, NiAl, CoSi and NbAs, a cutoff of 600 eV, 5 Å more vacuum or denser k-points in the self-consistent run moved r²SCAN's conductance by at most 1.3%, its excess energy by 0.2% and its work function by 0.09 eV (2%). Two other settings matter more. ", "lab_check": "The conductance hasn't been checked against measurements. The work functions missed our check, on 24 clean faces of ten elements, in films of 1.5 nm or more, against Derry, Kern and Worth's recommended values (as arXiv:1902.07811 quotes them). On average r²SCAN's were 0.28 eV (5.9%) off, PBEsol's 0.20 eV (4.2%) and RPBE's 0.41 eV (8.7%), mostly too low, where our mark was 5%. Their changes between faces were 38 to 43% off, against a mark of 35%, though about 89% had the right sign.", "doubts": ["Some of these results are doubtful; see the notes after them."], "results": {"r²SCAN": {"ballistic_conductance_along": {"[110]": {"in_quanta_of_2e2_over_h": 2.31, "per_area_of_the_cross_section_per_fOhm_m2": 0.729, "the_bulk's_per_fOhm_m2": 0.465, "over_the_bulk's": 1.57, "quanta_with_the_chemical_potential_shifted_by_eV": {"-0.2": 2.8, "-0.1": 2.07, "+0.1": 2.35, "+0.2": 2.42}, "percent_in_the_up_spin": 78, "conductivity_over_the_bulk's_if_all_states_had_one_lifetime": 1.76}}, "density_of_states_at_the_chemical_potential_per_eV_and_atom_of_the_conductor": 0.406, "the_bulk's_density_of_states": 0.289, "work_function_eV": 3.64, "excess_energy_eV_per_atom": 1.388, "excess_energy_per_nominal_surface_J_m2": 1.83, "moments_in_the_atoms'_spheres_muB": {"least": -0.01, "most": 0.27, "sum": 0.6}}, "PBEsol": {"lengths_scaled_by": 0.999, "ballistic_conductance_along": {"[110]": {"in_quanta_of_2e2_over_h": 3.05, "per_area_of_the_cross_section_per_fOhm_m2": 0.967, "the_bulk's_per_fOhm_m2": 0.462, "over_the_bulk's": 2.09, "quanta_with_the_chemical_potential_shifted_by_eV": {"-0.2": 3.08, "-0.1": 3.24, "+0.1": 3.68, "+0.2": 3.87}, "conductivity_over_the_bulk's_if_all_states_had_one_lifetime": 1.85}}, "density_of_states_at_the_chemical_potential_per_eV_and_atom_of_the_conductor": 0.874, "the_bulk's_density_of_states": 0.31, "work_function_eV": 3.71, "excess_energy_eV_per_atom": 1.433, "excess_energy_per_nominal_surface_J_m2": 1.89, "moments_in_the_atoms'_spheres_muB": "none", "another_state_of_the_spins": {"from": "larger starting moments", "the_cell's_energy_over_the_state_above_eV": 0.0, "moments_muB": {"least": 0.0, "most": 0.23, "sum": 0.5}}}, "RPBE": {"lengths_scaled_by": 1.0134, "ballistic_conductance_along": {"[110]": {"in_quanta_of_2e2_over_h": 2.62, "per_area_of_the_cross_section_per_fOhm_m2": 0.807, "the_bulk's_per_fOhm_m2": 0.454, "over_the_bulk's": 1.78, "quanta_with_the_chemical_potential_shifted_by_eV": {"-0.2": 3.72, "-0.1": 3.03, "+0.1": 2.98, "+0.2": 2.55}, "percent_in_the_up_spin": 75, "conductivity_over_the_bulk's_if_all_states_had_one_lifetime": 1.9}}, "density_of_states_at_the_chemical_potential_per_eV_and_atom_of_the_conductor": 0.541, "the_bulk's_density_of_states": 0.316, "work_function_eV": 3.64, "excess_energy_eV_per_atom": 1.202, "excess_energy_per_nominal_surface_J_m2": 1.54, "moments_in_the_atoms'_spheres_muB": {"least": 0.0, "most": 0.26, "sum": 0.6}}, "PBEsol+SOC": {"lengths_scaled_by": 0.999, "ballistic_conductance_along": {"[110]": {"in_quanta_of_2e2_over_h": 3.03, "per_area_of_the_cross_section_per_fOhm_m2": 0.96, "the_bulk's_per_fOhm_m2": 0.456, "over_the_bulk's": 2.1, "quanta_with_the_chemical_potential_shifted_by_eV": {"-0.2": 3.03, "-0.1": 3.1, "+0.1": 3.43, "+0.2": 3.1}, "conductivity_over_the_bulk's_if_all_states_had_one_lifetime": 1.81}}, "density_of_states_at_the_chemical_potential_per_eV_and_atom_of_the_conductor": 0.888, "the_bulk's_density_of_states": 0.309}}, "agreement_on_the_conductance_per_area": {"[110]": {"range_across_methods_as_percent_of_their_mean": 28, "it_is": "above the bulk's in every method"}}, "inside_the_wire": {"about": "In r²SCAN. The shares of the conductance along [110] weigh each state by its projections on the atoms' spheres, which favour d orbitals.", "a_bond_joins_atoms_of_the_ideal_cut_within_A": 3.33, "percent_of_the_bulk's_bonds_lost": 46, "mean_change_in_a_bond's_length_percent": -1.4, "widest_distance_across_between_nuclei_A": 3.8, "percent_of_atoms_that_lost_a_bond": 100, "percent_of_the_conductance_on_those": 100}, "structure_in_r²SCAN": {"repeat_A": [[5.5422, 0.0, 0.0]], "currents'_directions": {"[110]": [1.0, 0.0, 0.0]}, "atoms_A": [["Hf", 0.0, 1.938, 6.668], ["Al", 2.771, 1.967, 6.668], ["Al", 4.157, 3.85, 5.235], ["Al", 4.156, 3.85, 8.102], ["Al", 1.386, 3.85, 5.235], ["Al", 1.386, 3.85, 8.102], ["Hf", 2.77, 5.761, 6.669], ["Al", 0.0, 5.733, 6.668]], "their_moments_muB": [0.3, -0.01, 0.02, 0.02, 0.02, 0.02, 0.3, -0.01]}, "notes_on_the_results": {"doubts": ["An atom moved by 0.8 Å from the ideal cut, so this has partly rebuilt itself, and may no longer have the named faces or the crystal's packing.", "It has moments in r²SCAN, unlike the bulk in these runs. r²SCAN tends to overestimate a metal's moments, so they may be too large or spurious.", "The methods differ by over half on the largest moment, which is part of their spread.", "In PBEsol two starts ended in different states of the spins. "]}, "run_times": ["r²SCAN relaxation of a bulk crystal, in VASP, 2 runs (4 atoms): 52 to 136 s each on 16 vCPUs (AMD EPYC).", "r²SCAN bands of a bulk crystal, in VASP (4 atoms): 878 s on 32 vCPUs (AMD EPYC).", "PBEsol relaxation of a bulk crystal, in VASP, 2 runs (4 atoms): 27 to 42 s each on 16 vCPUs (AMD EPYC, Intel Xeon).", "PBEsol bands of a bulk crystal, in VASP (4 atoms): 510 s on 32 vCPUs (AMD EPYC).", "RPBE relaxation of a bulk crystal, in VASP, 2 runs (4 atoms): 23 to 39 s each on 16 vCPUs (AMD EPYC, Intel Xeon).", "RPBE bands of a bulk crystal, in VASP (4 atoms): 536 s on 32 vCPUs (AMD EPYC).", "PBEsol bands with spin–orbit coupling of a bulk crystal, in VASP (4 atoms): 1,892 s on 32 vCPUs (AMD EPYC).", "PBEsol relaxation of a wire, in VASP, 2 runs (8 atoms): 184 to 244 s each on 16 vCPUs (AMD EPYC).", "r²SCAN relaxation of a wire, in VASP, 2 runs (8 atoms): 211 to 350 s each on 16 vCPUs (AMD EPYC, Intel Xeon).", "r²SCAN single point of a wire, in VASP, 5 runs (8 atoms): 148 to 398 s each on 16 vCPUs (AMD EPYC).", "r²SCAN bands of a wire, in VASP (8 atoms): 1,608 s on 16 vCPUs (Intel Xeon).", "r²SCAN single point of a bulk crystal, in VASP (4 atoms): 269 s on 16 vCPUs (AMD EPYC).", "PBEsol bands of a wire, in VASP (8 atoms): 337 s on 16 vCPUs (Intel Xeon).", "PBEsol single point of a wire, in VASP (8 atoms): 66 s on 16 vCPUs (AMD EPYC).", "PBEsol single point of a bulk crystal, in VASP (4 atoms): 78 s on 16 vCPUs (AMD EPYC).", "RPBE bands of a wire, in VASP (8 atoms): 569 s on 16 vCPUs (AMD EPYC).", "RPBE single point of a wire, in VASP (8 atoms): 60 s on 16 vCPUs (Intel Xeon).", "RPBE single point of a bulk crystal, in VASP (4 atoms): 124 s on 16 vCPUs (AMD EPYC).", "PBEsol bands with spin–orbit coupling of a wire, in VASP (8 atoms): 756 s on 16 vCPUs (AMD EPYC)."]}